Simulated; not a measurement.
{"formula": "Sr2NiPoO6", "space_group": "C2/m", "property": "magnetic ground state among collinear orders", "method": {"name": "r²SCAN+U (U = 2.4 eV on Ni)", "program": "dft", "known_error": "On oxides and halides with a U in our tests, it told rightly whether a magnet has a net moment or is an antiferromagnet in 158 of 184, missed measured ordered moments by 0.3 μB on average, and gave an order to 10 of 11 that really have none."}, "notes": ["The moments are spins alone, and a site's is that within a sphere whose radius is about 0.4 of its atom's shortest bond.", "The values with spin–orbit coupling rest on a further run, with no atom moved and the spins started along c. All the others leave it out.", "Nearly all the compounds of Po from which the hull is built are copies of like elements' compounds, so a missing competing phase is likelier than usual.", "In our tests on oxides of divalent Mn or Ni, the gap in r²SCAN with a U was mostly too narrow, by up to 1.8 eV."], "caution": "Some of these results are doubtful; see the notes after them.", "values": {"magnetic_order": "antiferromagnetic", "kind_of_order_is_decided_in_this_method": true, "net_moment_μB_per_formula_unit": 0.0, "site_moments_μB": {"Ni": [1.65, -1.65]}, "with_spin_orbit": {"sizes_of_spin_moments_μB": {"Ni": 1.65}}, "without_it_on_the_same_k_points": {"sizes_of_spin_moments_μB": {"Ni": 1.65}}, "list_of_orders": [{"order": "the ground state's order (spins opposed in all of the Ni–Ni pairs at 5.69 Å, half at 5.71 Å and all at 5.78 Å)", "energy_meV_per_magnetic_atom": -42}, {"order": "spins opposed in none of the Ni–Ni pairs at 5.69 Å, all at 5.71 Å and none at 5.78 Å", "energy_meV_per_magnetic_atom": -36}, {"order": "spins opposed in all of the Ni–Ni pairs at 5.69 Å, half at 5.71 Å and none at 5.78 Å", "energy_meV_per_magnetic_atom": -25}, {"order": "spins opposed in none of the Ni–Ni pairs at 5.69 Å, half at 5.71 Å and all at 5.78 Å", "energy_meV_per_magnetic_atom": -21}, {"order": "parallel spins", "energy_meV_per_magnetic_atom": 0}]}, "structure": {"cell": {"a": 9.896, "b": 5.69, "c": 5.775, "beta": 125.68}, "sites": [["Sr", "4i", 0.2513, 0, 0.7581], ["Ni", "2a", 0, 0, 0], ["Po", "2d", 0, 0.5, 0.5], ["O", "4i", 0.2513, 0, 0.3251], ["O", "8j", 0.0405, 0.2499, 0.788]], "relaxed_in": "r²SCAN+U (U = 2.4 eV on Ni)", "starting_structure": "a calculated one, made by putting other elements into a structure from the Materials Project or the Crystallography Open Database, with its cell estimated from like compounds, by learned potentials and a fit to DFT's volumes"}, "ground_state": {"method": "r²SCAN+U", "program": "dft", "energy_above_hull_meV_per_atom": 0}, "notes_on_the_results": {"notes": ["By their coarse meshes of k-points, the list's energies can be several meV off.", "Spins are opposed in all of the Ni–Ni pairs at 5.69 Å and in half at 5.71 Å. The spins form alternating (1 1 −1) layers, 4.1 Å apart.", "This is the lowest state found from seven collinear starts. The list's distances and energies, per Ni, are from rougher runs with fewer k-points, on the structure relaxed from parallel spins. With the two compared states relaxed and with the full k-points, this state lies 44 meV per Ni below parallel spins. The list leaves out the state without moments, which lies at +1657.", "In its magnetic order, a distortion shifts atoms by up to 0.03 Å, which is averaged out in the structure that is given."]}}